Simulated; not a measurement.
{"material": "amorphous C₈₈H₁₂ at 3.004 g/cm³", "family": "covalent amorphous films", "design": {"base": "C", "second": "H", "second_percent": 12, "third": null, "third_percent": 0, "fourth": null, "fourth_percent": 0, "packing": 93}, "nominal_atomic_percent": {"C": 88.0, "H": 12.0}, "method": "One cell of this glass, which learned potentials quenched from the melt and DFT then relaxed. One cell's values scatter about the glass's. Springs hindered gas molecules from forming while it was hot, and where there is Si they also hinder any O from bonding to C or H. The density is an input. So fast a quench leaves far more dangling bonds than a real film has, and the composition may really crystallise or unmix. VASP then calculated the cells in r²SCAN+rVV10 at one k-point, without spin. A cell counts as relaxed if no force is over 0.15 eV/Å. A learned potential proposes how the ions follow a strain or a field, and directions in which it slides are pinned. That can leave one cell's modulus a fifth too high. The moduli are Voigt's averages, an upper bound. Neighbours are counted within 0.4 Å of the sum of their covalent radii but not across four-membered rings, and their means are over the atoms other than hydrogen. The mean bond length averages each kind of bond's median, and leaves out bonds to hydrogen. The formation energy is from the elements' crystals and molecules, whose runs had their own cutoff and k-meshes, with no correction. The electrons' responses are plain r²SCAN's. The spectrum is of independent electrons on a finer mesh, with the empty bands raised by HSE06's shift. The index is at 633 nm, from ε∞ in a finite field, with that spectrum's dispersion. A defect's absorption can pull a cell's index below √ε∞.", "check_against_measurements": {"summary": "Against measurements on deposited films, at their measured densities, this method's mean error, and its root-mean-square error in a change, were: Young's modulus 15% high and 31% (9 cases, and 4 with no value); index 31% high and 76% (10 cases, and 7 with no value); dielectric constant κ 4% low and 23% (13 cases, and 1 with no value). Over amorphous materials of all sorts, they were 1% high and 2% for 50 bond lengths, and 1% high and 13% for 53 coordination numbers. The index did no better than predicting no change. No formation energy or thermal conductivity was compared.", "properties": {"Young's modulus": {"bar": "missed, with an error in a change of 31%, against a bar of 22% and 143% for predicting no change", "least_change_taken_as_resolved": "37%"}, "dielectric constant κ": {"bar": "missed, with an error in a change of 23%, against a bar of 15% and 40% for predicting no change", "least_change_taken_as_resolved": "27%"}, "mean bond length": {"bar": "missed, with an error in a change of 2.7% among films, against a bar of 2% and 22% for predicting no change", "least_change_taken_as_resolved": "4%"}, "mean coordination number": {"bar": "missed, with an error in a change of 13% (15% among films), against a bar of 10% and 69% for predicting no change", "least_change_taken_as_resolved": "17%"}}, "failed": {"refractive index": "an error in a change of 76%, against a bar of 3.5% and 18% for predicting no change"}}, "atoms_in_the_cell": {"C": 98, "H": 14}, "density_g_per_cm3": 3.004, "youngs_modulus_gpa": 655.927, "mean_coordination": 3.673, "mean_bond_length_angstrom": 1.508, "formation_energy_ev_per_atom": 0.501, "pressure_gpa": 21.471, "bulk_modulus_gpa": 357.31, "shear_modulus_gpa": 274.666, "hse06_gap_between_levels_at_gamma_ev": 0.329, "failures": ["It gave no response to a field. Its ε∞ was very uneven or far too large, as a level in the gap can make it, and is left out."], "structure_from_the_learned_potential": {"cubic_cell_side_angstrom": 8.7, "positions_angstrom": {"C": [[1.969, 4.111, 0.641], [0.351, 0.029, 1.865], [5.937, 6.138, 7.236], [3.777, 1.903, 5.209], [5.874, 8.209, 8.586], [7.922, 7.847, 1.349], [8.421, 5.5, 0.998], [3.586, 1.859, 2.261], [4.868, 7.291, 3.844], [0.237, 3.967, 2.815], [3.236, 3.221, 0.188], [1.447, 7.123, 0.675], [0.492, 4.361, 0.048], [6.77, 1.37, 5.711], [1.653, 6.825, 6.45], [4.71, 2.459, 2.71], [1.907, 1.631, 6.793], [2.437, 7.949, 6.264], [2.131, 1.073, 0.429], [8.468, 3.113, 0.337], [7.252, 0.037, 5.188], [7.8, 0.774, 8.096], [5.419, 3.221, 1.548], [2.616, 5.392, 1.073], [0.444, 5.46, 2.328], [2.751, 0.983, 3.042], [4.149, 0.586, 7.123], [1.603, 4.935, 5.062], [6.534, 7.153, 7.859], [2.373, 8.42, 4.958], [1.567, 7.486, 4.037], [1.723, 6.206, 1.949], [0.575, 4.949, 7.343], [4.326, 3.92, 0.942], [3.043, 0.803, 4.458], [6.941, 5.298, 6.679], [6.661, 4.09, 1.944], [7.743, 2.315, 4.906], [8.654, 6.855, 0.476], [6.85, 4.147, 6.031], [0.249, 1.226, 2.489], [1.837, 5.76, 7.383], [4.541, 6.073, 7.113], [4.55, 4.317, 5.16], [3.474, 3.333, 4.708], [4.577, 7.669, 0.413], [6.639, 4.044, 3.425], [8.392, 5.923, 3.616], [6.126, 0.437, 2.976], [2.511, 6.324, 8.576], [8.06, 3.754, 5.313], [6.9, 5.478, 1.329], [3.767, 7.026, 8.054], [2.825, 8.325, 2.201], [7.96, 3.268, 1.721], [5.342, 7.946, 2.564], [7.182, 6.866, 3.517], [4.329, 5.33, 2.884], [5.857, 2.104, 8.019], [6.775, 6.947, 2.103], [8.508, 8.366, 7.39], [3.673, 6.431, 3.553], [3.443, 8.139, 7.146], [1.366, 1.597, 7.994], [7.968, 4.481, 3.914], [8.247, 5.956, 6.895], [5.652, 1.809, 3.667], [2.24, 3.809, 4.247], [5.951, 6.321, 4.257], [3.897, 4.987, 1.637], [1.367, 3.138, 3.363], [5.437, 0.642, 7.64], [0.004, 1.925, 8.39], [3.037, 1.95, 0.935], [3.938, 5.409, 6.091], [6.69, 1.137, 1.653], [3.368, 1.753, 6.671], [7.992, 7.051, 7.865], [7.082, 0.145, 0.626], [6.725, 1.304, 7.199], [3.662, 3.025, 7.44], [0.286, 6.784, 5.835], [2.464, 7.074, 2.944], [5.763, 1.999, 0.819], [6.949, 2.507, 3.623], [1.71, 8.513, 1.188], [7.075, 8.366, 3.918], [5.391, 1.98, 5.146], [8.447, 8.226, 5.909], [0.78, 6.25, 4.557], [5.401, 4.906, 3.879], [7.691, 1.99, 2.376], [2.508, 5.528, 6.072], [5.127, 3.208, 7.339], [4.204, 8.068, 1.627], [0.655, 4.125, 6.031], [1.428, 1.796, 2.988], [5.548, 3.423, 5.882]], "H": [[5.394, 4.106, 7.886], [1.774, 3.58, 1.551], [6.146, 6.418, 5.299], [1.223, 3.258, 6.267], [6.296, 5.522, 0.447], [0.852, 8.401, 7.645], [3.38, 6.125, 4.533], [1.329, 1.771, 5.902], [0.518, 0.168, 5.499], [3.15, 3.794, 6.901], [4.859, 1.406, 0.839], [0.768, 8.076, 3.591], [4.695, 8.028, 4.622], [8.646, 1.768, 4.695]]}}, "structure_relaxed_by_dft": {"cubic_cell_side_angstrom": 8.7, "positions_angstrom": {"C": [[1.966, 4.134, 0.64], [0.352, 0.03, 1.869], [5.943, 6.13, 7.236], [3.81, 1.886, 5.195], [5.881, 8.191, 8.595], [7.922, 7.838, 1.363], [8.415, 5.499, 0.999], [3.57, 1.878, 2.264], [4.855, 7.286, 3.831], [0.234, 3.964, 2.803], [3.225, 3.237, 0.179], [1.441, 7.124, 0.672], [0.504, 4.372, 0.049], [6.783, 1.381, 5.715], [1.648, 6.832, 6.46], [4.698, 2.491, 2.71], [1.926, 1.618, 6.754], [2.451, 7.942, 6.268], [2.115, 1.082, 0.411], [8.475, 3.117, 0.327], [7.263, 0.047, 5.195], [7.817, 0.775, 8.12], [5.411, 3.232, 1.548], [2.62, 5.403, 1.071], [0.441, 5.458, 2.33], [2.751, 0.974, 3.039], [4.195, 0.565, 7.083], [1.596, 4.93, 5.075], [6.542, 7.144, 7.859], [2.37, 8.426, 4.959], [1.558, 7.482, 4.038], [1.716, 6.211, 1.946], [0.569, 4.953, 7.335], [4.349, 3.958, 0.889], [3.064, 0.786, 4.455], [6.946, 5.293, 6.681], [6.652, 4.09, 1.944], [7.751, 2.318, 4.908], [8.649, 6.856, 0.475], [6.852, 4.144, 6.033], [0.245, 1.233, 2.47], [1.836, 5.77, 7.383], [4.55, 6.048, 7.13], [4.547, 4.316, 5.174], [3.48, 3.333, 4.693], [4.583, 7.656, 0.42], [6.635, 4.045, 3.424], [8.392, 5.919, 3.618], [6.116, 0.438, 2.989], [2.512, 6.335, 8.574], [8.061, 3.755, 5.308], [6.893, 5.484, 1.329], [3.774, 7.018, 8.056], [2.819, 8.328, 2.2], [7.946, 3.271, 1.708], [5.351, 7.94, 2.553], [7.186, 6.866, 3.534], [4.317, 5.32, 2.896], [5.873, 2.107, 8.025], [6.779, 6.96, 2.113], [8.514, 8.365, 7.4], [3.658, 6.435, 3.563], [3.484, 8.115, 7.125], [1.367, 1.607, 7.946], [7.971, 4.479, 3.914], [8.248, 5.961, 6.891], [5.653, 1.806, 3.668], [2.243, 3.812, 4.25], [5.945, 6.327, 4.263], [3.899, 4.994, 1.645], [1.372, 3.131, 3.368], [5.468, 0.633, 7.64], [0.017, 1.941, 8.373], [2.99, 1.97, 0.943], [3.943, 5.385, 6.107], [6.681, 1.132, 1.66], [3.389, 1.736, 6.651], [7.996, 7.052, 7.866], [7.079, 0.139, 0.633], [6.749, 1.314, 7.212], [3.662, 2.998, 7.438], [0.29, 6.792, 5.835], [2.456, 7.076, 2.941], [5.746, 1.984, 0.831], [6.945, 2.516, 3.622], [1.708, 8.511, 1.183], [7.083, 8.374, 3.927], [5.4, 1.973, 5.152], [8.454, 8.236, 5.919], [0.784, 6.242, 4.56], [5.398, 4.906, 3.886], [7.688, 1.993, 2.369], [2.52, 5.513, 6.088], [5.124, 3.187, 7.349], [4.205, 8.082, 1.622], [0.656, 4.121, 6.034], [1.436, 1.799, 2.972], [5.544, 3.427, 5.897]], "H": [[5.339, 4.087, 7.969], [1.758, 3.616, 1.553], [6.111, 6.449, 5.309], [1.21, 3.247, 6.277], [6.267, 5.531, 0.459], [0.859, 8.403, 7.651], [3.343, 6.118, 4.535], [1.369, 1.794, 5.853], [0.53, 0.192, 5.524], [3.143, 3.759, 6.885], [4.834, 1.416, 0.858], [0.746, 8.065, 3.621], [4.683, 8.046, 4.594], [8.653, 1.763, 4.703]]}}, "run_times": ["melt and quenches on learned NEPs in LAMMPS, and an anneal on PET-MAD-S 1.6, 6 runs (105 to 112 atoms): 6,331 to 8,435 s each on 4 vCPUs (AMD EPYC).", "r²SCAN+rVV10 relaxation in VASP, 5 runs (105 to 112 atoms): 239 to 781 s each on 16 vCPUs (AMD EPYC, Intel Xeon).", "r²SCAN response to a field in VASP (112 atoms): 1,168 s on 16 vCPUs (AMD EPYC).", "r²SCAN+rVV10 force constants in VASP (112 atoms): 645 s on 16 vCPUs (AMD EPYC).", "r²SCAN+rVV10 elastic constants in VASP, 5 runs (105 to 112 atoms): 457 to 1,356 s each on 16 vCPUs (AMD EPYC, Intel Xeon).", "HSE06 levels in VASP, 4 runs (106 to 112 atoms): 57 to 549 s each on 16 vCPUs (AMD EPYC, Intel Xeon).", "r²SCAN optical spectrum in VASP, 4 runs (106 to 112 atoms): 209 to 590 s each on 16 vCPUs (AMD EPYC).", "r²SCAN response to a field in VASP, with no result, 3 runs: 56 to 3,474 s each on 16 vCPUs (AMD EPYC)."]}